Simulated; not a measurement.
{"formula": "CaAlIrO6", "space_group": "P-31c", "property": "magnetic ground state among collinear orders", "method": {"name": "r²SCAN", "program": "The DFT code, and the DFT code for spin–orbit coupling, in r²SCAN's locally collinear form", "known_error": "On oxides and halides that come out as metals without a U in our tests, it told rightly whether a magnet has a net moment or is an antiferromagnet in 25 of 44, and gave moments to 32 of 38 that have no magnetic order. Its competing phases and elements may have used one too. Put on one zero, their energies agreed within 0.13 meV per atom in nine of ten, but about one magnetic run in fifty ended in another state."}, "notes": ["The moments are spins alone, and a site's is that within a sphere whose radius is about 0.4 of its atom's shortest bond. That holds only a third to three quarters of a 4d or 5d ion's spin.", "The values with spin–orbit coupling rest on a further run, with no atom moved and the spins started along c. All the others leave it out.", "Without a U, r²SCAN can turn an insulating oxide or halide with moments into a metal.", "The magnetic orders were compared without spin–orbit coupling, which is strong on Ir, and can change which is lowest.", "r²SCAN can give a metal moments that are too large, or that the real one lacks, and can choose the wrong order."], "caution": "Some of these results are doubtful; see the notes after them.", "values": {"magnetic_order": "antiferromagnetic", "kind_of_order_is_decided_in_this_method": false, "net_moment_μB_per_formula_unit": 0.0, "site_moments_μB": {"Ir": [0.68, -0.68], "O": [0.15, -0.15, 0.12, -0.12, 0.02, -0.02]}, "with_spin_orbit": {"sizes_of_spin_moments_μB": {"Ir": 0.59, "O": {"from": 0.03, "to": 0.14}}}, "without_it_on_the_same_k_points": {"sizes_of_spin_moments_μB": {"Ir": 0.69, "O": {"from": 0.02, "to": 0.16}}}, "list_of_orders": [{"order": "spins opposed in 2/3 of the Ir–Ir pairs at 5.00 Å and 1/3 at 5.79 Å", "energy_meV_per_magnetic_atom": -19.8}, {"order": "spins opposed in 2/3 of the Ir–Ir pairs at 5.00 Å and half at 5.79 Å", "energy_meV_per_magnetic_atom": -19.2}, {"order": "the ground state's order (spins opposed in 2/3 of the Ir–Ir pairs at 5.00 Å and 2/3 at 5.79 Å)", "energy_meV_per_magnetic_atom": -19.0}, {"order": "parallel spins", "energy_meV_per_magnetic_atom": 0}]}, "structure": {"cell": {"a": 4.999, "c": 10.068}, "sites": [["Ca", "2b", 0, 0, 0], ["Al", "2c", "1/3", "2/3", 0.25], ["Ir", "2d", "2/3", "1/3", 0.25], ["O", "12i", 0.001, 0.3687, 0.1475]], "relaxed_in": "r²SCAN", "starting_structure": "a calculated one from the Alexandria database"}, "ground_state": {"method": "r²SCAN", "program": "The DFT code, and the DFT code for spin–orbit coupling, in r²SCAN's locally collinear form", "energy_above_hull_meV_per_atom": 70}, "notes_on_the_results": {"notes": ["By their coarse meshes of k-points, the list's energies can be several meV off.", "The magnetic order is undecided, since the states that were compared may fill their orbitals differently. The values are for the one that ends lowest. Spins are opposed in 2/3 of the Ir–Ir pairs at 5.00 Å and in 2/3 at 5.80 Å. The spins form alternating (110) layers, 2.5 Å apart.", "This is the lowest state found from nine collinear starts. The list's distances and energies, per Ir, are from rougher runs with fewer k-points, on the structure relaxed from parallel spins. With the two compared states relaxed and with the full k-points, this state lies 29 meV per Ir below parallel spins. The order that is lowest in the list has no final run to set against this one, so the pattern of the opposed spins is in doubt. The list leaves out further states, from +9.0 up.", "This order drops a symmetry axis through the Ir ions, whose partly filled d level can then take a filling of its orbitals that parallel spins may have missed. So its difference from parallel spins may not be a coupling of the spins, and the order is in doubt.", "In its magnetic order, a distortion strains the crystal by up to 0.5% and shifts atoms by up to 0.02 Å, which is averaged out in the structure that is given.", "Spin–orbit coupling takes the ground state's density of states at the Fermi level from 0.22 to 0.28 per eV per atom.", "The spins' common axis was held where it started, and another may be lower in energy.", "With spin–orbit coupling, Ir's spin density can point many ways within each atom, and r²SCAN has no unique form for that. The run with it takes the locally collinear form, which follows the spin's direction at each point. The gap and Ir's spin can depend strongly on that choice, and on the code. The projected form, which is the DFT code's default and takes only the spin along one axis, tends to give narrower gaps, and the multicollinear form wider ones. None is known to be the most accurate.", "The integral of the spin density's size, whatever its direction, is 1.59 μB per formula unit with the coupling and 1.78 without it."]}}